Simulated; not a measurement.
{"formula": "Ta6Cr5Al", "space_group": "Immm", "property": "relaxed structure and formation energy", "method": {"name": "r²SCAN", "program": "our DFT code", "known_error": "On magnetic metals in our tests, it missed measured formation enthalpies by 0.08 eV per atom and volumes by 2% on average. Its competing phases and elements may have used any of our builds. Put on one zero, their energies agreed within 0.13 meV per atom in nine of ten, but about one magnetic run in fifty ended in another state."}, "notes": ["A learned potential took the relaxation's first steps, and DFT finished it. No distortion of lower symmetry was looked for, except any that an order of spins or orbitals brings, so the crystal may be unstable against one.", "The values with spin–orbit coupling rest on a further run, with no atom moved and the spins started along c. All the others leave it out. In our tests on six compounds, our DFT code and VASP differed by 0.01 eV per atom on average in the coupling's effect on the formation energy.", "The hull is built from a list of measured and predicted phases of these elements, in the same method. Most of those were relaxed by a learned potential and then loosely by DFT, which in a few left the potential's cell as it was.", "In our tests the cohesive energies of 22 transition metals missed by 0.4 eV per atom on average, and a compound carries its elements' errors in proportion.", "The states at the Fermi level are averaged over about 0.1 eV.", "A label such as Ta1 counts that element's sites, in the structure's order.", "The formation energy is relative to bcc Ta, antiferromagnetic bcc Cr and fcc Al.", "Our list of phases has no other structure of this formula, so none was compared.", "r²SCAN puts the magnetic metals Cr, Fe and Co too low in energy beside many of their compounds, so one that has been made can seem unstable, most of all where that element is among its competing phases. In our tests, the formation energies of CoSb, Co₂P, Zr₂Co, HfCo₂, FeGe, FeSi and Cr₃Si lay about 0.1 to 0.2 eV per atom above measured ones, but those of Pt's alloys with Cr or Fe (CrPt₃, FePt, FePt₃ and Fe₃Pt) lay about as far below."], "caution": "Some of these results are doubtful; see the notes after them.", "values": {"formation_energy_eV_per_atom": 0.037, "energy_above_hull_meV_per_atom": 119, "cohesive_energy_eV_per_atom": 5.69, "band_gap_eV": 0.0, "states_at_fermi_level_per_eV_per_atom": 0.78, "unenhanced_sommerfeld_coefficient_mJ_per_K2_per_mol_of_atoms": 1.83, "density_g_per_cm3": 12.69, "volume_Å3_per_atom": 14.97, "magnetic_order": "antiferromagnetic", "kind_of_order_is_decided_in_this_method": false, "net_moment_μB_per_formula_unit": 0.0, "formation_energy_with_spin_orbit_eV_per_atom": 0.026, "band_gap_with_spin_orbit_eV": 0.0, "states_at_fermi_level_with_spin_orbit_per_eV_per_atom": 0.77, "dimensions_of_bonding": 3, "is_polar": false, "nearest_neighbours_Å": {"Ta–Cr": 2.64, "Ta–Al": 2.73}, "neighbours": {"Ta1": "6 Cr (2 at 2.64 and 4 at 2.67 Å), 2 Al at 2.73 Å and 6 Ta (1 at 2.97, 4 at 3.13 and 1 at 3.26 Å)", "Ta2": "7 Cr at 2.66 to 2.72 Å, 1 Al at 2.75 Å and 6 Ta at 3.04 to 3.17 Å", "Cr1": "8 Ta (4 at 2.64 and 4 at 2.71 Å), 4 Cr at 3.11 Å and 2 Al at 3.12 Å", "Cr2": "8 Ta (2 at 2.66 and 6 at 2.67 Å) and 6 Cr (2 at 3.11, 2 at 3.12 and 2 at 3.15 Å)", "Cr3": "8 Ta (2 at 2.67, 4 at 2.70 and 2 at 2.72 Å), 2 Al at 3.04 Å and 4 Cr (2 at 3.12 and 2 at 3.15 Å)", "Al": "8 Ta (4 at 2.73 and 4 at 2.75 Å) and 6 Cr (4 at 3.04 and 2 at 3.12 Å)"}, "lowest_mixture_of_other_formulas": [{"formula": "Ta7Al", "space_group": "F4_132", "share_of_atoms": 0.533, "formation_energy_eV_per_atom": -0.124, "structure_is_from": "our own calculations"}, {"formula": "Cr", "share_of_atoms": 0.417}, {"formula": "Ta2Al", "space_group": "P4_2/mnm", "share_of_atoms": 0.05, "formation_energy_eV_per_atom": -0.302, "structure_is_from": "the Materials Project"}], "energy_above_that_mixture_meV_per_atom": 119}, "structure": {"cell": {"a": 4.367, "b": 6.231, "c": 13.2}, "sites": [["Ta", "4g", 0, 0.2384, 0], ["Ta", "8l", 0, 0.2546, 0.3301], ["Cr", "2b", 0, 0.5, 0.5], ["Cr", "4i", 0, 0, 0.168], ["Cr", "4j", 0.5, 0, 0.3399], ["Al", "2c", 0.5, 0.5, 0]], "relaxed_in": "r²SCAN", "before_relaxation": {"source": "a guess, made by putting other elements into a known structure and scaling its cell", "space_group": "Immm", "cell": {"a": 4.359, "b": 6.214, "c": 13.137}, "sites": [["Ta", "4g", 0, 0.2408, 0], ["Ta", "8l", 0, 0.2535, 0.3314], ["Cr", "2b", 0, 0.5, 0.5], ["Cr", "4i", 0, 0, 0.1686], ["Cr", "4j", 0.5, 0, 0.3401], ["Al", "2c", 0.5, 0.5, 0]]}}, "notes_on_the_results": {"notes": ["The magnetic order is undecided, since the lowest states are too close to rank with confidence. DFT often gives a metal weak moments that the real one lacks, so this one's may not be real."]}, "run_times": {"relaxation_and_ground_state": ["The learned potential PET-OMat, first guess at the structure, which DFT may not use (12 atoms): 11 s on 4 vCPUs (AMD EPYC).", "Our DFT code, r²SCAN single point, 20 runs (12 atoms): from 11 s (200 k-points, light settings) to 93 s (200 k-points, spin-polarised, light settings) on 4 vCPUs (AMD EPYC), summing to 13 min.", "Our DFT code, r²SCAN single point, 11 runs (spin-polarised): from 16 s (24 atoms, 100 k-points, light settings) to 52 s (24 atoms, 240 k-points) on 16 vCPUs (AMD EPYC), summing to 5.7 min.", "Our DFT code, r²SCAN relaxation, 8 runs: from 14 s (12 atoms, 480 k-points, 4 steps) to 86 s (24 atoms, 240 k-points, spin-polarised, 5 steps) on 16 vCPUs (AMD EPYC), summing to 4.3 min.", "Our DFT code, r²SCAN single point, 7 runs (24 atoms, 120 k-points, spin-polarised, light settings): 74 s to 2.3 min each on 16 vCPUs (AMD EPYC), summing to 13 min.", "Our DFT code, r²SCAN single point (12 atoms, 160 k-points, spin-polarised, light settings): 51 s on 4 vCPUs (AMD EPYC).", "Our DFT code, r²SCAN single point with band energies (24 atoms, 240 k-points, bands at 120 k-points, spin-polarised): 71 s on 16 vCPUs (AMD EPYC).", "Our DFT code, r²SCAN single point with density of states, 2 runs (24 atoms, 64 k-points, 512-point k-mesh for the density of states, spin-polarised): 43 to 51 s each on 16 vCPUs (AMD EPYC).", "Our DFT code, r²SCAN+SOC single point with density of states (24 atoms, 64 k-points, 512-point k-mesh for the density of states): 3.4 min on 16 vCPUs (AMD EPYC).", "Together these used 8.6 vCPU-hours."]}}